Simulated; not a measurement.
{"formula": "La5O2NS4", "space_group": "C2/m", "property": "point defect", "of": {"defect": "C on N's site"}, "method": {"name": "r²SCAN supercell at one k-point, searched from several starting structures in PBEsol, relaxed in VASP, given its energies by single points in our DFT code, corrected for its size, and set against HSE06's band edges", "program": "VASP 6.6.1 for the supercells' structures, with our DFT code for their energies, our DFT code for the band edges and the permittivity, and pydefect 0.10.1 for the correction", "known_error": "Twenty-four acceptors' levels were 0.26 eV from measured ones on average, and mostly too deep; formation energies were 0.5 eV off for Schottky and Frenkel pairs, nearly all in halides, and a like calculation of neutral oxygen vacancies was 0.8 eV off. All those tests but the oxygen vacancies' had VASP's energies for the supercells, and not our DFT code's. The cells weren't relaxed again in our DFT code, which would usually change the energies only slightly. A capture's relaxation and emission peak are more sensitive to that."}, "notes": ["Charges from +3 to −1 were calculated, in a supercell of 72 atoms whose images lie 10.0 Å apart. There, at one mean-value k-point, away from Γ, VASP relaxed 14 defect structures with PBEsol, and then, with r²SCAN, the best at each charge that the defect held. A relaxation stops, often at its first step in the second functional, once it is predicted to gain under 4 meV more in the first or 8 meV in the second, and that gain is counted. One that runs out of steps may have up to 50 meV left. The size correction (after Kumagai and Oba) uses a static permittivity of 19 to 21 by axis.", "The remaining notes are on the crystal's structure and ground state.", "The gap in r²SCAN is typically 20 to 30% too narrow, by our tests."], "caution": "Some of these results are doubtful; see the notes after them.", "values": {"host_band_gap_eV": 2.27, "stable_charges": [3, 2, 1, -1], "further_charges_may_be_stable": true, "transition_levels": [{"charges": "+3/+2", "above_valence_band_eV": null, "below_conduction_band_eV": null}, {"charges": "+2/+1", "above_valence_band_eV": 1.47, "below_conduction_band_eV": 0.8}, {"charges": "+1/-1", "above_valence_band_eV": 1.62, "below_conduction_band_eV": 0.65}], "formation_energy_with_fermi_level_at_valence_band_top_eV": {"+3": -2.31, "+2": null, "+1": null, "0": 2.21, "-1": 3.65}, "formation_energy_with_fermi_level_in_mid_gap_eV": null, "growth_for_these_energies": {"favours_the_defect": "most", "chemical_potentials_from_elements_at_0_K_eV": {"C": 0.0, "N": -1.79}, "in_equilibrium_with": ["elemental C", "solid La₂O₂S from the Materials Project", "solid LaS from the Materials Project"]}, "unpaired_electrons": {"+3": 0, "+2": null, "+1": null, "-1": 0}, "capture_of_a_carrier": {"charge_before": -1, "captures": "hole", "zero_phonon_line_eV": 1.44, "relaxation_energy_eV": 0.53, "mean_phonon_energy_meV": 35, "huang_rhys_factor": 15.2, "classical_barrier_to_nonradiative_capture_eV": 0.39, "emission_peak_if_radiative_eV": 0.91, "emission_width_at_300_K_eV": 0.42}}, "structure": {"cell": {"a": 15.784, "b": 4.097, "c": 16.79, "beta": 101.04}, "sites": [["La", "4i", 0.0165, 0, 0.1673], ["La", "4i", 0.0778, 0, 0.5933], ["La", "4i", 0.2667, 0, 0.2064], ["La", "4i", 0.3592, 0, 0.5859], ["La", "4i", 0.3756, 0, 0.9755], ["O", "4i", 0.1379, 0, 0.0964], ["O", "4i", 0.4966, 0, 0.0857], ["N", "4i", 0.0728, 0, 0.4504], ["S", "4i", 0.1785, 0, 0.9005], ["S", "4i", 0.2869, 0, 0.4058], ["S", "4i", 0.3424, 0, 0.7567], ["S", "4i", 0.453, 0, 0.2836]], "relaxed_in": "r²SCAN", "starting_structure": "a calculated one from the Materials Project"}, "ground_state": {"method": "r²SCAN", "program": "our DFT code", "energy_above_hull_meV_per_atom": 3, "magnetic_order": "none"}, "notes_on_the_results": {"notes": ["Aligned by the mean electrostatic potential, HSE06's valence-band top lies 0.40 eV below r²SCAN's, and its conduction-band bottom 0.16 eV above r²SCAN's, whose gap is 1.71 eV with the supercell's settings. Unless it is said below, a deep level stays put while those edges move, so its depth changes by that edge's shift.", "The formation energies and levels are from single points in our DFT code with r²SCAN, at the same k-point, on the structures that VASP relaxed: the perfect cell's and the defect's at charges of +3, +2, +1, 0 and −1. The elements' energies are our DFT code's too, as the chemical potentials are. The structures, the spins, the orbitals that decide which states count and the relaxation that follows a capture are VASP's. So are r²SCAN's own gap and band edges above.", "The level (+1/−1) takes more than one electron at once (negative U), and there the charge 0 lies 0.18 eV higher.", "At a charge of −1, it has 4 La at 2.37 to 2.45 Å, where N had 4 La at 2.35 to 2.44 Å. At a charge of +1, it has 1 N at 1.40 Å and 2 La at 2.39 Å, where N had 4 La at 2.35 to 2.44 Å, and lies 1.2 Å off the site, and one N atom has moved 0.9 Å towards the defect's site. At a charge of +2, with one unpaired electron and 46% of the atoms' spin on one N and one C, it has 1 N at 1.34 Å and 2 La at 2.45 Å, where N had 4 La at 2.35 to 2.44 Å, and lies 0.9 Å off the site, and one N atom has moved 1.2 Å towards the defect's site. At a charge of +3, it has 1 N at 1.30 Å and 2 La at 2.51 Å, where N had 4 La at 2.35 to 2.44 Å, and lies 0.8 Å off the site, and one N atom has moved 1.0 Å towards the defect's site.", "These energies put the crystal 3 meV per atom above its competing phases of other formulas, which is within the functional's error, so it is taken as level with them, which narrows the chemical potentials' range or fixes them.", "At a charge of −1 the defect can capture a hole from the valence-band top, which frees 1.44 eV. The atoms then move, by 2.6 amu^½ Å in mass-weighted distance, and give 0.53 eV to phonons, so the emission peaks at 0.91 eV. Of that relaxation, 0.17 eV is the correction for the cell's size, mostly for the ions' polarisation beyond it. The motion and its forces are only those within the cell. By the forces that set off that motion, the phonons' mean energy is 35 meV, and so the Huang–Rhys factor is 15. That makes the band 0.32 eV wide at half its height in the cold, and 0.42 eV at 300 K. The two states' parabolas cross 0.39 eV up, which is the classical barrier to capture without light. Any error in HSE06's gap passes into these energies. This capture is at the level (0/−1), 1.44 eV above the valence-band top and 0.83 eV below the conduction-band bottom. That isn't among the levels above, since the state at a charge of 0 misses being stable by 0.18 eV where it comes nearest. In that state, with one unpaired electron and 60% of the atoms' spin on one C, it has 4 La at 2.32 to 2.56 Å, where N had 4 La at 2.35 to 2.44 Å. Stiff modes rule the phonons' mean energy, so the Huang–Rhys factor is a lower bound. In our tests in GaN, this method's emission peaks were 0.15 to 0.9 eV too low.", "At a charge of +3 at least one starting structure didn't settle, or rearranged the whole cell, and is left out. Much of the conduction-band bottom lies on La, whose 4f levels r²SCAN misplaces, so the defect's levels are less sure than usual.", "N₂ and O₂ are taken as no richer than at 1000 K and 1 bar, and all else is at 0 K. With the Fermi level near enough to the valence-band top its energy is below zero, so it would form until it had pushed the Fermi level back.", "The charge +2 came out stable by no more than this method's error, so it may not be stable at all. No charge more positive than +3 was calculated, though it may reach one, so a level may be missing, and the formation energy too high. Only the nearest neighbours are listed, so longer bonds may be left out.", "With two or more holes, this defect may have a lower structure than the search found, since the atoms around it can then bond or move in more ways than were tried. So the values that this is likeliest to change aren't given, and the others are for the structures that were found."]}, "run_times": {"this_property": ["Our DFT code, r²SCAN single point, 7 runs: from 19 s (24 atoms, 24 k-points) to 7.5 min (72 atoms, 1 k-point, spin-polarised, charged cell) on 4 vCPUs (Intel Xeon), summing to 22 min.", "Our DFT code, HSE06 single point with band energies (24 atoms, 24 k-points, bands at 3 k-points): 4.4 min on 32 vCPUs (Intel Xeon).", "Our DFT code, r²SCAN single point with band energies (24 atoms, 40 k-points, bands at 4 k-points): 13 s on 16 vCPUs (Intel Xeon).", "Our DFT code, r²SCAN DFPT Γ-point phonons, permittivity and Born charges with their ground state (24 atoms, 40 k-points, 160-point k-mesh for the field's response in a reduced basis): 66 min on 16 vCPUs (AMD EPYC).", "pydefect, finite-size charge corrections, 16 runs: 1 to 3 s each on 4 vCPUs, summing to 26 s.", "Its runs, timed or not, include those on the perfect crystal, and any on an element, but not those behind its hull of competing phases."]}}